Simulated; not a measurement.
{"formula": "La3Cd2Sb3O14", "space_group": "R-3m", "property": "refractive index and optical absorption", "method": {"name": "r²SCAN by independent particles, moved to HSE06's gap, without excitons, local fields, phonons or spin–orbit coupling", "program": "dft", "known_error": "In our tests on 54 crystals with direct gaps over 1.2 eV, it missed the refractive index measured below the gap by 3% on average, while Abbe numbers were about a quarter too high, and absorption near the edge was often only half the measured."}, "notes": ["If p, d or f levels of Sb form a band edge, spin–orbit coupling mixes them, which can brighten a weak or forbidden transition, though not one that parity forbids, and can shrink the spread between polarisations. r²SCAN misplaces the f levels of La, so the transitions from or to them are unreliable.", "The onsets share the error of HSE06's gap. In our tests on 31 oxides and halides of Zn, Cd, Ga, In, Ge, Sn or Sb, HSE06's gap was nearly always narrower than the measured one, by 0.55 eV on average.", "The remaining notes are on the crystal's structure and ground state.", "The gap in r²SCAN is typically 20 to 30% too narrow, by our tests."], "structure": {"cell": {"a": 7.631, "c": 17.996}, "sites": [["La", "9d", 0.5, 0, 0.5], ["Cd", "3a", 0, 0, 0], ["Cd", "3b", 0, 0, 0.5], ["Sb", "9e", 0.5, 0, 0], ["O", "6c", 0, 0, 0.1178], ["O", "18h", 0.1303, 0.8697, 0.6824], ["O", "18h", 0.1531, 0.8469, 0.441]], "relaxed_in": "r²SCAN", "starting_structure": "a guess, made by putting other elements into another crystal's structure, and relaxing or resizing it with learned potentials"}, "values": {"refractive_index_at_long_wavelengths": 1.97, "electronic_permittivity": 3.88, "refractive_index_at_589_nm": 2.01, "birefringence_at_long_wavelengths": 0.003, "birefringence_at_589_nm": 0.003, "abbe_number": 37, "onset_of_direct_absorption_at_1_per_μm_eV": 4.56, "onset_above_band_gap_eV": 0.86, "onset_of_direct_absorption_at_10_per_μm_eV": 5.11, "direct_absorption_at_589_nm_per_μm": 0, "efficiency_of_an_ideal_solar_cell_0.5_μm_thick_by_direct_absorption_percent": 0.0}, "ground_state": {"method": "r²SCAN", "program": "dft", "energy_above_hull_meV_per_atom": 0, "magnetic_order": "none"}, "notes_on_the_results": {"notes": ["Every transition is moved up by 0.96 eV, which makes the least direct gap 3.70 eV, as in HSE06. That is also its band gap.", "The transition across r²SCAN's least direct gap, at Γ, is forbidden or nearly so: its Kane energy 2|p|²/m is under 0.01 eV. The first transition at that point whose mean Kane energy is 1 eV or more lies 0.87 eV higher.", "Direct absorption that is under 1 per μm, but can still matter in a thick piece, begins at the least direct gap of 3.70 eV.", "Some polarisation reaches 1 per μm at 4.55 eV, and at 4.65 eV all of them do, a spread of 0.10 eV. By axis, it is first reached at 4.55 eV across c and 4.65 eV along c.", "Up to 11 eV, the mean ε₂, smoothed by 0.1 eV, has a peak of 5.0 at 9.1 eV."]}, "run_times": {"this_property": ["HSE06 single point with band energies (22 atoms, 3×3×3 k-mesh, bands at 2 k-points): 31 s on 16 vCPUs (Intel Xeon).", "r²SCAN single point with independent-particle optics (22 atoms, 4×4×4 k-mesh, 203 bands, k·p interpolation between the k-points): 2.1 min on 4 vCPUs (Intel Xeon).", "r²SCAN single point with independent-particle optics (22 atoms, 4×4×4 k-mesh, 1 k-point for the optics, 71 empty bands): 34 s on 4 vCPUs (Intel Xeon).", "Together these used 19 vCPU-minutes."]}}